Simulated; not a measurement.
{"formula": "K3Na3MgCl8", "space_group": "R-3m", "property": "Bader charges", "method": {"name": "r²SCAN+rVV10, with Bader's analysis of the density", "program": "our DFT code", "known_error": "In our tests on over 100 crystals, our DFT code's and VASP's mean charges of an element differed by 0.01 e in the median, and by about 0.3 e at most, in perchlorates, where our DFT code's match a calculation with all the electrons."}, "notes": ["A Bader charge is not an oxidation state: in a salt it's usually smaller, and in an alloy it also counts how the atoms share the space.", "Our own script averages the atoms' charges, and gives any maximum of the density on a bond between two like atoms of a non-metal or metalloid to those atoms.", "The remaining notes are on the crystal's structure and ground state.", "The gap of a halide in r²SCAN+rVV10 is typically 25 to 35% too narrow, by our tests."], "structure": {"cell": {"a": 8.043, "c": 21.244}, "sites": [["K", "9d", 0.5, 0, 0.5], ["Na", "9e", 0.5, 0, 0], ["Mg", "3a", 0, 0, 0], ["Cl", "6c", 0, 0, 0.2603], ["Cl", "18h", 0.1512, 0.8488, 0.067]], "relaxed_in": "r²SCAN+rVV10", "starting_structure": "a calculated one from the Alexandria database"}, "values": {"mean_charges_e": {"K": 0.85, "Na": 0.88, "Mg": 1.74, "Cl": -0.87}, "mean_basin_volumes_Å3": {"K": 20.7, "Na": 9.3, "Mg": 5.7, "Cl": 34.9}}, "ground_state": {"method": "r²SCAN+rVV10", "program": "our DFT code", "energy_above_hull_meV_per_atom": 35, "magnetic_order": "none"}, "notes_on_the_results": {"notes": ["The basins leave out 5% of the cell, where the density is under 0.001 electrons per bohr³."]}, "run_times": {"this_property": ["Our DFT code, r²SCAN+rVV10 single point with Bader charges (15 atoms, 100 k-points): 49 s on 4 vCPUs (Intel Xeon)."]}}